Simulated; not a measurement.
{"formula": "Ba2YWO6", "space_group": "P4_2/m", "property": "refractive index and optical absorption", "method": {"name": "r²SCAN+U by independent particles, moved to HSE06's gap, without excitons, local fields, phonons or spin–orbit coupling", "program": "dft", "known_error": "We have no test on magnets, and in our tests on 54 other crystals with direct gaps over 1.2 eV, it missed the refractive index measured below the gap by 3% on average."}, "notes": ["In a magnet one shift for all transitions is crude, and those within an ion's own shell, which colour many such crystals, are missing. If p, d or f levels of W form a band edge, spin–orbit coupling mixes them, which can brighten a weak or forbidden transition, though not one that parity forbids.", "Spin–orbit coupling, which is left out, may change the gap and this spectrum.", "The onsets share the error of HSE06's gap. In our one test on a magnet of a 4d or 5d metal HSE06's gap was about 2 eV wider than the measured one, and in 44 magnetic insulators of 3d metals it missed by 0.7 eV on average.", "The remaining notes are on the crystal's structure and ground state.", "The crystal's structure is within 0.1 Å of space group I4/m.", "The gap in r²SCAN+U may be too narrow, but a U on Mo or W can also open a gap in a crystal that is really a metal.", "The magnetic orders were compared without spin–orbit coupling, which is strong on W, and can change which is lowest.", "r²SCAN+U can choose the wrong magnetic order, or give one to a crystal that really has none.", "A U can give moments to a compound with one d electron that really has none, as it does the metal SrVO₃, and VO₂, whose ions really pair.", "With a U, an order of the d orbitals can distort a crystal far more than it really does."], "caution": "Some of these results are doubtful; see the notes after them.", "structure": {"cell": {"a": 5.934, "c": 8.49}, "sites": [["Ba", "2e", 0, 0, 0.25], ["Ba", "2f", 0.5, 0.5, 0.25], ["Y", "2c", 0, 0.5, 0], ["W", "2d", 0, 0.5, 0.5], ["O", "4i", 0, 0.5, 0.2625], ["O", "4j", 0.2436, 0.2203, 0], ["O", "4j", 0.2885, 0.7533, 0]], "relaxed_in": "r²SCAN+U (U = 3 eV on W)", "starting_structure": "a calculated one from the Materials Project"}, "values": {"refractive_index_at_long_wavelengths": 2.25, "electronic_permittivity": 5.05, "refractive_index_at_589_nm": 1.94, "refractive_index_at_589_nm_by_polarisation": {"across c": 2.02, "along c": 1.78}, "birefringence_at_long_wavelengths": 0.071, "birefringence_at_589_nm": 0.242, "abbe_number": null, "onset_of_direct_absorption_at_1_per_μm_eV": 1.56, "onset_above_band_gap_eV": 0.76, "onset_of_direct_absorption_at_10_per_μm_eV": 1.62, "direct_absorption_at_589_nm_per_μm": 0.23, "efficiency_of_an_ideal_solar_cell_0.5_μm_thick_by_direct_absorption_percent": 7.1}, "ground_state": {"method": "r²SCAN+U", "program": "dft", "energy_above_hull_meV_per_atom": 0, "magnetic_order": "ferromagnetic", "kind_of_order_is_decided_in_this_method": false}, "notes_on_the_results": {"notes": ["Every transition is moved down by 0.11 eV, which makes the least direct gap 0.87 eV, as in HSE06. The band gap in HSE06 is 0.80 eV, and without phonons nothing is absorbed between the two. The calculated cell is nearly 2 copies of a smaller one, whose bands it folds together, so the least direct gap here may be an indirect gap of that smaller cell.", "The transition across r²SCAN+U's least direct gap, at Z in this cell's folded zone, is weak: its Kane energy 2|p|²/m is 0.02 eV, as a mean over polarisations (0.03 across c and 0.00 along c). Several states lie at each end, and the Kane energy is summed over those at one end. The first transition at that point whose mean Kane energy is 1 eV or more lies 0.71 eV higher.", "Direct absorption that is under 1 per μm, but can still matter in a thick piece, begins at the least direct gap of 0.87 eV.", "The polarisations' onsets lie close together: their spread, from where one reaches 1 per μm to where all do, is 0.06 eV.", "Up to 8 eV, the mean ε₂, smoothed by 0.1 eV, has peaks of 4.2 at 1.7 eV, 4.4 at 5.1 eV and 4.9 at 7.1 eV.", "Light of 589 nm lies above the direct gap, so the index there is the real part of a complex one, which we haven't tested and which can change fast with the wavelength. The mean index rises by 0.5411 from 656 to 486 nm, for an Abbe number of 1.8, which doesn't count, since the crystal absorbs at or near those wavelengths.", "Sunlight (AM1.5G) offers 54.7 mA/cm² above the band gap of 0.80 eV, of which a film 500 nm thick on a mirror, with no reflection at its front, absorbs 16.1 by direct transitions. With only the radiative loss of a perfect absorber with that gap, a film's efficiency would be 7.1%.", "HSE06 can hold up moments and open a false gap in a compound of a 4d or 5d metal that is really a metal, as many ruthenates and molybdates are.", "The remaining notes are on the crystal's structure and ground state.", "The crystal's relaxation began in space group Pn-3 with 40 atoms in the primitive cell, and didn't keep that symmetry.", "The lowest calculated mixture of competing phases rests on the fitted energy of W, with which that metal's compounds are usually off by 0.1 eV for each of its atoms, and seldom by over 0.3. Alloys and other metal-rich compounds of W are left out in r²SCAN+U, and one of them might lower the mixture.", "The magnetic order is undecided, since the lowest states are too close to rank with confidence.", "The gap depends on the order: in r²SCAN+U and on the same k-points, another state, with opposed spins and no net moment, has a gap that is 0.21 eV wider."]}, "run_times": {"this_property": ["HSE06 single point with band energies, 2 runs (20 atoms, 24 k-points, bands at 4 k-points, spin-polarised): 46 to 52 s each on 16 vCPUs (AMD EPYC).", "PBEsol+U single point, 2 runs (20 atoms, 8 k-points, spin-polarised): 10 to 19 s each on 4 vCPUs (Intel Xeon).", "PBEsol+U search for the lowest filling of the orbitals (20 atoms, 8 k-points, spin-polarised, light settings): 3.1 min on 4 vCPUs (Intel Xeon 6975P-C).", "r²SCAN+U single point with independent-particle optics (20 atoms, 150 k-points, 75-point k-mesh for the optics, 185 bands, k·p interpolation between the k-points, spin-polarised): 79 s on 16 vCPUs (AMD EPYC).", "r²SCAN+U single point with independent-particle optics (20 atoms, 150 k-points, 1 k-point for the optics, 67 empty bands, spin-polarised): 62 s on 16 vCPUs (AMD EPYC).", "Together these used 78 vCPU-minutes."]}}